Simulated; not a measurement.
{"formula": "AgAsSe2", "space_group": "R-3m", "property": "surface energy and band edges", "of": {"face": "(1 1 -2 0)", "termination": "AgAsSe2, with AgAsSe2 at 1.95 Å beneath it as cut"}, "method": {"name": "r²SCAN on a slab, with HSE06 for the band edges that are marked so", "program": "dft", "known_error": "In our tests on ten faces, ionisation energies were on average 0.4 eV off in HSE06 and 0.8 in r²SCAN, and up to 1.1 and 1.7 too low (MgO), and seven faces' affinities 0.3 and 0.4 eV off on average, and up to 0.9 and 1.2; the surface energy is untested."}, "notes": ["The cut breaks 9.1 Ag–Se (2.83 Å) and 9.1 As–Se (2.73 Å) bonds per nm², for the two new faces together.", "The slab is bare and stoichiometric. A learned potential (PET-OMat) chose its cut and starting positions, from which r²SCAN relaxed it, with its middle held. A reconstruction may have been missed.", "The remaining notes are on the crystal's structure and ground state.", "A real form can lie above another if it is made at high pressure or temperature. DFT can also misrank two forms, as r²SCAN puts rutile above anatase, and hcp Co above bcc.", "r²SCAN puts Cu's and Ag's filled d levels too high, so such a compound's gap is typically 0.6 to 1.1 eV too narrow, and can close."], "caution": "Some of these results are doubtful; see the notes after them.", "values": {"surface_energy_J_per_m2": 0.34, "ionisation_energy_eV": 4.71, "electron_affinity_eV": 4.6, "ionisation_energy_hse06_eV": 4.85, "electron_affinity_hse06_eV": 4.47, "gap_at_face_eV": 0.11, "tensile_surface_stress_averaged_over_directions_N_per_m": 0.0, "outer_atoms_move_out_from_slab_middle_A": {"Ag": -0.2, "As": -0.2, "Se": -0.01}}, "structure": {"cell": {"a": 3.893, "c": 19.609}, "sites": [["Ag", "3a", 0, 0, 0], ["As", "3b", 0, 0, 0.5], ["Se", "6c", 0, 0, 0.2455]], "relaxed_in": "r²SCAN", "starting_structure": "a measured one from the Crystallography Open Database", "slab": {"atoms": 40, "thickness_A": 19.5, "surface_cell": {"a": 6.74, "b": 6.91, "gamma": 71.0}}}, "ground_state": {"method": "r²SCAN", "program": "dft", "energy_above_hull_meV_per_atom": 69, "magnetic_order": "none"}, "notes_on_the_results": {"notes": ["The surface energy isn't converged with thickness: a thinner slab gives 0.4 J/m².", "HSE06 was run on a mesh that is coarse for a slab with no gap, so its band edges are less sure.", "The surface stress isn't converged with thickness: a thinner slab gives 0.8 N/m.", "The remaining notes are on the crystal's structure and ground state.", "The crystal lies 69 meV per atom above another structure of this formula, one built by analogy with a form of AgAsS₂, in space group R-3."]}, "run_times": {"this_property": ["The learned potential PET-OMat, first guess at the structure, which DFT may not use (4 atoms): 13 s on 4 vCPUs (Intel Xeon).", "The learned potential PET-OMat, screening and relaxations of candidate slabs, 4 runs (at most 128 atoms): from 41 s (1 face) to 2.2 min (13 faces) on 16 vCPUs (AMD EPYC), summing to 5.0 min.", "r²SCAN relaxation in a fixed cell, 9 runs (cell with vacuum): from 30 s (28 atoms, 16 k-points, 5 steps) to 3.4 min (40 atoms, 12 k-points, 12 steps) on 16 vCPUs (Intel Xeon), summing to 13 min.", "r²SCAN single point, 8 runs (cell with vacuum): from 38 s (24 atoms, 32 k-points) to 1.8 min (40 atoms, 72 k-points) on 16 vCPUs (Intel Xeon), summing to 7.9 min.", "r²SCAN single point, 5 runs: from 24 s (4 atoms, 416 k-points) to 2.0 min (4 atoms, 2,448 k-points) on 4 vCPUs (Intel Xeon), summing to 4.9 min.", "r²SCAN single point with band energies, 4 runs (cell with vacuum): from 56 s (32 atoms, 32 k-points, bands at 26 k-points) to 2.7 min (40 atoms, 72 k-points, bands at 20 k-points) on 16 vCPUs (Intel Xeon), summing to 6.8 min.", "r²SCAN single point with band energies, 2 runs (4 atoms, bands at 1 k-point): 7 s (196 k-points) and 8 s (256 k-points) on 4 vCPUs (Intel Xeon).", "HSE06 single point with band energies (4 atoms, 196 k-points, bands at 8 k-points): 17 s on 16 vCPUs (AMD EPYC).", "HSE06 single point, 3 runs: from 10 s (4 atoms, 196 k-points) to 2.5 min (24 atoms, 15 k-points, cell with vacuum) on 16 vCPUs, summing to 4.9 min.", "Together these used 10 vCPU-hours.", "These runs were for 4 cuts of its faces together."]}}